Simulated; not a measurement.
{"formula": "MnCo2Pt8", "space_group": "C2/m", "property": "orbital make-up of the electronic states", "method": {"name": "r²SCAN, with Löwdin's projections of the states", "program": "our DFT code", "known_error": "In our tests on 61 crystals, our DFT code and VASP agreed within 0.05 eV on a centre and 1 point on a share nine times in ten, but another choice of orbitals often changes a share by 10 to 60% of itself, and typically moves a centre by 0.1 eV, or by 0.3 for an early metal's d and 0.7 for a metal's p."}, "notes": ["Our DFT code projects the states on free atoms' orbitals, made orthogonal by Löwdin's method, and our own script averages over energy, so counts and shares are approximate.", "A shell's centre is the mean energy of the middle 80% of its filled states, over all its element's atoms, and its marks are the means around their 10% and 90% points. Its count includes its share of the bonds, so a formally empty shell has one too.", "Energies are from the Fermi level, and states are counted down to −12 eV. A shell may have gaps between its marks, so its centre is a mean and needn't be a level. Weight in a distant band can pull a mark far out, and the centre too.", "Densities of states are of both spins, and are converged to about 5%, except beside narrow peaks and in dips. Those at the Fermi level are averaged over about 0.1 eV, so beside a steep edge they take in its tail.", "The rest of the states lies in shells that aren't named, such as most elements' outer s, or in no orbital, as between the atoms. Most metals' empty p shells aren't projected on, so their neighbours' counts and shares take in part of that weight.", "These states are calculated without spin–orbit coupling, which would split Pt 5d.", "The remaining notes are on the crystal's structure and ground state.", "r²SCAN puts the magnetic metals Cr, Fe and Co too low in energy beside many of their compounds, so one that has been made can seem unstable, most of all where that element is among its competing phases.", "r²SCAN can give a metal moments that are too large, or that the real one lacks, and can choose the wrong order."], "values": {"filled_shells": {"Mn 3d": {"electrons_per_atom": 5.5, "centre_eV": -2.88, "lower_mark_eV": -5.2, "upper_mark_eV": -1.0}, "Co 3d": {"electrons_per_atom": 7.6, "centre_eV": -2.8, "lower_mark_eV": -5.1, "upper_mark_eV": -0.7}, "Pt 5d": {"electrons_per_atom": 9.0, "centre_eV": -3.5, "lower_mark_eV": -6.1, "upper_mark_eV": -0.9}}, "states_at_the_fermi_level_per_eV_per_atom": 0.7, "mean_states_per_eV_per_atom_in_ranges_from_the_fermi_level": {"−1.5 to 0 eV": 1.19, "−0.3 to 0 eV": 0.81, "0 to 0.3 eV": 0.66, "0 to 1.5 eV": 0.64}, "shares_at_the_fermi_level_percent": {"Pt 5d": 66, "Co 3d": 20, "Mn 3d": 3, "the rest": 11}, "states_at_the_fermi_level_per_eV_per_atom_of_its_element": {"Mn 3d": 0.22, "Co 3d": 0.79, "Pt 5d": 0.64}}, "structure": {"cell": {"a": 13.999, "b": 3.889, "c": 6.125, "beta": 105.4}, "sites": [["Mn", "2a", 0, 0, 0], ["Co", "4i", 0.2728, 0, 0.3641], ["Pt", "4i", 0.0979, 0, 0.4544], ["Pt", "4i", 0.1816, 0, 0.9179], ["Pt", "4i", 0.3596, 0, 0.8071], ["Pt", "4i", 0.4521, 0, 0.2742]], "relaxed_in": "r²SCAN", "starting_structure": "a calculated one from the Alexandria database"}, "ground_state": {"method": "r²SCAN", "program": "our DFT code", "energy_above_hull_meV_per_atom": 41, "magnetic_order": "ferromagnetic"}, "notes_on_the_results": {"notes": ["Within 1.5 eV of the Fermi level the density of states, per eV and atom and averaged over about 0.1 eV, is highest (1.48) at the lower end of that range. Within 1.5 eV of the Fermi level it is lowest (0.44) at +1.45 eV."]}, "run_times": {"this_property": ["Our DFT code, r²SCAN single point with density of states (11 atoms, 600 k-points, 3,564-point k-mesh for the density of states, spin-polarised): 3.0 min on 16 vCPUs (AMD EPYC)."]}}